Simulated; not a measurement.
{"formula": "MgVPt2", "space_group": "P4/mmm", "property": "relaxed structure and formation energy", "method": {"name": "r²SCAN", "program": "our DFT code", "known_error": "On magnetic metals in our tests, it missed measured formation enthalpies by 0.08 eV per atom and volumes by 2% on average. Its competing phases and elements may have used any of our builds. Put on one zero, their energies agreed within 0.13 meV per atom in nine of ten, but about one magnetic run in fifty ended in another state."}, "notes": ["A learned potential took the relaxation's first steps, and DFT finished it. No distortion of lower symmetry was looked for, except any that an order of spins or orbitals brings, so the crystal may be unstable against one.", "The values with spin–orbit coupling rest on a further run, with no atom moved and the spins started along c. All the others leave it out. In our tests on six compounds, our DFT code and VASP differed by 0.01 eV per atom on average in the coupling's effect on the formation energy.", "The hull is built from a list of measured and predicted phases of these elements, in the same method. Most of those were relaxed by a learned potential and then loosely by DFT, which in a few left the potential's cell as it was.", "In our tests the cohesive energies of 22 transition metals missed by 0.4 eV per atom on average, and a compound carries its elements' errors in proportion.", "The states at the Fermi level are averaged over about 0.1 eV.", "The formation energy is relative to hcp Mg, bcc V and fcc Pt.", "r²SCAN can give a metal moments that are too large, or that the real one lacks, and can choose the wrong order."], "caution": "Some of these results are doubtful; see the notes after them.", "structure": {"cell": {"a": 2.84, "c": 7.426}, "sites": [["Mg", "1a", 0, 0, 0], ["V", "1b", 0, 0, 0.5], ["Pt", "2h", 0.5, 0.5, 0.2577]], "relaxed_in": "r²SCAN", "before_relaxation": {"source": "a calculated one from the Alexandria database", "space_group": "P4/mmm", "cell": {"a": 2.83, "c": 7.546}, "sites": [["Mg", "1a", 0, 0, 0], ["V", "1b", 0, 0, 0.5], ["Pt", "2h", 0.5, 0.5, 0.2624]]}}, "values": {"formation_energy_eV_per_atom": -0.753, "energy_above_hull_meV_per_atom": 42, "cohesive_energy_eV_per_atom": 5.19, "band_gap_eV": 0.0, "states_at_fermi_level_per_eV_per_atom": 0.41, "unenhanced_sommerfeld_coefficient_mJ_per_K2_per_mol_of_atoms": 0.97, "density_g_per_cm3": 12.9, "volume_Å3_per_atom": 14.98, "magnetic_order": "antiferromagnetic", "kind_of_order_is_decided_in_this_method": true, "net_moment_μB_per_formula_unit": 0.0, "formation_energy_with_spin_orbit_eV_per_atom": -0.733, "band_gap_with_spin_orbit_eV": 0.0, "states_at_fermi_level_with_spin_orbit_per_eV_per_atom": 0.44, "dimensions_of_bonding": 3, "is_polar": false, "nearest_neighbours_Å": {"V–Pt": 2.7, "Mg–Pt": 2.77}, "neighbours": {"Mg": "8 Pt at 2.77 Å and 4 Mg at 2.84 Å [cuboctahedron]", "V": "8 Pt at 2.70 Å and 4 V at 2.84 Å [cuboctahedron]", "Pt": "4 V at 2.70 Å, 4 Mg at 2.77 Å and 4 Pt at 2.84 Å [cuboctahedron]"}, "shortest_distances_of_other_pairs_Å": {"Mg–V": 3.71}, "lowest_mixture_of_other_formulas": [{"formula": "MgPt", "space_group": "P4/mmm", "share_of_atoms": 0.5, "formation_energy_eV_per_atom": -0.912, "structure_is_by_analogy": true}, {"formula": "VPt", "space_group": "Pmma", "share_of_atoms": 0.5, "formation_energy_eV_per_atom": -0.678, "structure_is_from": "the Materials Project"}], "energy_above_that_mixture_meV_per_atom": 42}, "notes_on_the_results": {"notes": ["Another structure of this formula, one built by analogy with a form of MgMnPt₂, in space group Fm-3m, lies 140 meV per atom above the crystal.", "In its magnetic order, a distortion strains the crystal by up to 0.3%, which is averaged out in the structure that is given."]}, "run_times": {"relaxation_and_ground_state": ["The learned potential PET-OMat, first guess at the structure, which DFT may not use (4 atoms): 7 s on 4 vCPUs (Intel Xeon).", "Our DFT code, r²SCAN single point, 13 runs: from 5 s (4 atoms, 726 k-points, light settings) to 21 s (8 atoms, 384 k-points, spin-polarised, light settings) on 4 vCPUs (AMD EPYC), summing to 2.9 min.", "Our DFT code, r²SCAN single point, 4 runs (spin-polarised): from 14 s (8 atoms, 720 k-points) to 18 s (16 atoms, 200 k-points, light settings) on 16 vCPUs, summing to 67 s.", "Our DFT code, r²SCAN relaxation (4 atoms, 600 k-points, spin-polarised, 6 steps): 13 s on 4 vCPUs (AMD EPYC).", "Our DFT code, r²SCAN relaxation, 2 runs (spin-polarised, 5 steps): 15 s (8 atoms, 320 k-points) and 23 s (4 atoms, 3,468 k-points) on 16 vCPUs (AMD EPYC).", "Our DFT code, r²SCAN single point with band energies (8 atoms, 720 k-points, bands at 311 k-points, spin-polarised): 25 s on 16 vCPUs (AMD EPYC).", "Our DFT code, r²SCAN single point with density of states (8 atoms, 150 k-points, 1,200-point k-mesh for the density of states, spin-polarised): 14 s on 16 vCPUs (AMD EPYC).", "Our DFT code, r²SCAN+SOC single point with density of states (8 atoms, 150 k-points, 1,200-point k-mesh for the density of states): 27 s on 16 vCPUs (AMD EPYC).", "Together these used 58 vCPU-minutes."]}}